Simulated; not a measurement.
{"formula": "CaZr2Ir2", "space_group": "I4/mmm", "property": "plasma frequency and Fermi velocity", "method": {"name": "r²SCAN", "program": "The DFT code and BoltzTraP2 26.3.1", "known_error": "In our tests on 28 metals, its plasma frequencies missed the measured ones by 13% in the median and were mostly too high, most of all in the magnets Fe and FeSn, at 1.7 and 2.6 times the measured."}, "notes": ["BoltzTraP2 interpolated the bands from 399 irreducible k-points. The sums over the Fermi surface are at 300 K, without spin–orbit coupling. The plasma frequency is Drude's, unscreened. All electrons are taken to have one mean free path λ, which isn't calculated. Correlations that make electrons heavier are left out."], "structure": {"cell": {"a": 4.511, "c": 11.014}, "sites": [["Ca", "2a", 0, 0, 0], ["Zr", "4d", 0, 0.5, 0.25], ["Ir", "4e", 0, 0, 0.3839]], "relaxed_in": "r²SCAN", "starting_structure": "a calculated one from the Open Quantum Materials Database"}, "values": {"plasma_frequency_eV": 3.8, "rms_fermi_velocity_1e5_m_per_s": 4.2, "resistivity_times_mean_free_path_1e-16_ohm_m2": 15.7, "lowest_plasma_frequency_eV": 3.24, "highest_plasma_frequency_eV": 4.71, "resistivity_times_mean_free_path_along_best_axis_1e-16_ohm_m2": 11.0, "resistivity_times_mean_free_path_along_worst_axis_1e-16_ohm_m2": 20.0}, "ground_state": {"method": "r²SCAN", "program": "dft", "energy_above_hull_meV_per_atom": 2, "magnetic_order": "none"}, "notes_on_the_results": {"notes": ["The plasma frequency is 3.24 eV in the ab plane and 4.71 along c, with a root mean square of 3.80. On their own k-mesh, these sums have 0.70 states per eV and atom at the Fermi level.", "The resistivity times λ is 20.0 × 10⁻¹⁶ Ω m² in the ab plane and 11.0 along c, with a harmonic mean of 15.7."]}, "run_times": {"this_property": ["r²SCAN single point with band energies, 4 runs (5 atoms, 400 k-points): from 10 s (bands at 66 k-points) to 26 s (bands at 320 k-points) on 4 vCPUs (AMD EPYC), summing to 75 s.", "r²SCAN single point with band energies (5 atoms, 400 k-points, bands at 399 k-points): 11 s on 16 vCPUs (AMD EPYC).", "BoltzTraP2, band interpolation and Boltzmann transport, 3 runs (5 atoms): from 4 s (2 bands, 66 irreducible k-points) to 5 s (4 bands, 399 irreducible k-points) on 4 vCPUs (AMD EPYC), summing to 14 s.", "Together these used 8.9 vCPU-minutes."]}}